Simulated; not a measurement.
{"formula": "Ca2RuRh3Si4", "space_group": "P-4m2", "property": "electric field gradients and quadrupole couplings", "method": {"name": "r²SCAN", "program": "dft", "known_error": "In our tests on 74 crystals, 83 quadrupole couplings of various elements lay typically 10% from the measured ones, and within 25% four times in five, though small ones can be far off."}, "notes": ["The gradients are for atoms at rest. Vzz is the tensor's principal value of largest size. A coupling is the size of eQVzz/h, for the isotope's tabulated quadrupole moment Q (Stone, IAEA, INDC(NDS)-0833, 2021). A site's number counts its element's sites in the structure's order."], "values": {"sites": {"Ca": {"Vzz_1e21_V_per_m2": -2.46, "asymmetry": 0.1, "Vzz_axis": "along c", "isotope": "43Ca", "quadrupole_coupling_size_MHz": 2.43, "highest_NQR_line_MHz": 0.519}, "Ru": {"Vzz_1e21_V_per_m2": 4.36, "asymmetry": 0.0, "isotope": "101Ru", "quadrupole_coupling_size_MHz": 48.5, "highest_NQR_line_MHz": 14.6}, "Rh1": {"Vzz_1e21_V_per_m2": 6.29, "asymmetry": 0.0}, "Rh2": {"Vzz_1e21_V_per_m2": -1.26, "asymmetry": 0.0}, "Rh3": {"Vzz_1e21_V_per_m2": -1.13, "asymmetry": 0.0}, "Si1": {"Vzz_1e21_V_per_m2": 0.99, "asymmetry": 0.12}, "Si2": {"Vzz_1e21_V_per_m2": 2.11, "asymmetry": 0.77}}}, "structure": {"cell": {"a": 4.103, "c": 9.913}, "sites": [["Ca", "2g", 0, 0.5, 0.2475], ["Ru", "1a", 0, 0, 0], ["Rh", "1b", 0.5, 0.5, 0], ["Rh", "1c", 0.5, 0.5, 0.5], ["Rh", "1d", 0, 0, 0.5], ["Si", "2g", 0, 0.5, 0.6226], ["Si", "2g", 0, 0.5, 0.8823]], "relaxed_in": "r²SCAN", "starting_structure": "a guess, made by putting other elements into another crystal's structure, and relaxing or resizing it with learned potentials"}, "ground_state": {"method": "r²SCAN", "program": "dft", "energy_above_hull_meV_per_atom": 2, "magnetic_order": "none"}, "notes_on_the_results": {"notes": ["At Ru, Rh1, Rh2, Rh3, Si1 and Si2, a coarser mesh of k-points may change the gradient by up to a quarter, or by 0.04 × 10²¹ V/m² where it is small."]}, "run_times": {"this_property": ["r²SCAN single point with electric field gradients (10 atoms, 2,352 k-points): 23 s on 16 vCPUs (AMD EPYC).", "r²SCAN single point with electric field gradients (10 atoms, 1,152 k-points): 43 s on 4 vCPUs (AMD EPYC).", "Together these used 9.0 vCPU-minutes."]}}